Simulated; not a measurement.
{"formula": "C11H9N5O8", "space_group": "Cc", "property": "refractive index and optical absorption", "method": {"name": "r²SCAN+rVV10 by independent particles, moved to HSE06's gap, without excitons, local fields, phonons or spin–orbit coupling", "program": "dft", "known_error": "In our tests on three crystals of molecules or rare-gas atoms the refractive index was 6 to 9% too high, partly because their relaxed cells are denser than the measured ones."}, "notes": ["Local fields, which are strong in a molecule or a molecular ion, would lower the index most along its bonds, and can halve the birefringence, though they hardly changed a carbonate's.", "The onsets rest on HSE06's gap, which is too narrow in such crystals, and leave out excitons, which lower a real edge and so take back much of that error, or reverse it. In our two tests, that gap lay 0.3 and 0.4 eV above the measured edge of absorption.", "Coordinates of k are in the reciprocal axes of the conventional cell."], "caution": "The crystal's structure or ground state is in some doubt; see the notes after the results.", "values": {"refractive_index_at_long_wavelengths": 1.95, "electronic_permittivity": 3.82, "refractive_index_at_589_nm": 2.12, "refractive_index_at_589_nm_by_polarisation": {"at 13° from a": 1.69, "at 19° from c": 2.29, "along b": 2.32}, "birefringence_at_long_wavelengths": 0.497, "birefringence_at_589_nm": 0.625, "abbe_number": null, "onset_of_direct_absorption_at_1_per_μm_eV": 2.53, "onset_above_band_gap_eV": 0.02, "onset_of_direct_absorption_at_10_per_μm_eV": 3.3, "direct_absorption_at_589_nm_per_μm": 0, "efficiency_of_an_ideal_solar_cell_0.5_μm_thick_by_direct_absorption_percent": 8.9}, "structure": {"cell": {"a": 9.894, "b": 8.835, "c": 14.152, "beta": 96.52}, "sites": [["C", "4a", 0, 0.0089, 0], ["C", "4a", 0.0009, 0.0811, 0.4194], ["C", "4a", 0.0563, 0.2231, 0.4277], ["C", "4a", 0.0575, 0.0399, 0.5892], ["C", "4a", 0.1137, 0.1827, 0.5981], ["C", "4a", 0.1145, 0.2876, 0.5181], ["C", "4a", 0.2629, 0.2455, 0.0372], ["C", "4a", 0.3054, 0.2992, 0.203], ["C", "4a", 0.328, 0.1032, 0.0538], ["C", "4a", 0.368, 0.1627, 0.2208], ["C", "4a", 0.3802, 0.0638, 0.1449], ["H", "4a", 0.0567, 0.0324, 0.151], ["H", "4a", 0.172, 0.3963, 0.9402], ["H", "4a", 0.2129, 0.4425, 0.1002], ["H", "4a", 0.2194, 0.2236, 0.8932], ["H", "4a", 0.2907, 0.3831, 0.2562], ["H", "4a", 0.3747, 0.0806, 0.4948], ["H", "4a", 0.4075, 0.1315, 0.2923], ["H", "4a", 0.4311, 0.0441, 0.6582], ["H", "4a", 0.4575, 0.4595, 0.8506], ["O", "4a", 0.0158, 0.2433, 0.265], ["O", "4a", 0.0815, 0.4447, 0.3429], ["O", "4a", 0.1597, 0.4185, 0.5248], ["O", "4a", 0.1738, 0.1324, 0.7573], ["O", "4a", 0.2177, 0.3555, 0.7062], ["O", "4a", 0.333, 0.017, 0.9759], ["O", "4a", 0.3797, 0.3093, 0.411], ["O", "4a", 0.447, 0.2582, 0.5581], ["N", "4a", 0.0512, 0.3097, 0.3402], ["N", "4a", 0.172, 0.2273, 0.6928], ["N", "4a", 0.2096, 0.2897, 0.9505], ["N", "4a", 0.2557, 0.3364, 0.113], ["N", "4a", 0.4385, 0.3452, 0.489]], "relaxed_in": "r²SCAN+rVV10", "starting_structure": "a measured one from the Crystallography Open Database"}, "ground_state": {"method": "r²SCAN+rVV10", "program": "dft", "energy_above_hull_meV_per_atom": 467, "magnetic_order": "none"}, "notes_on_the_results": {"notes": ["Every transition is moved up by 0.80 eV, which makes the least direct gap 2.53 eV, as in HSE06. That is also its band gap, to within 0.02 eV.", "The transition across r²SCAN+rVV10's least direct gap, at a point near k = (0, 0.17, 0), is weak: its Kane energy 2|p|²/m is 0.04 eV, as a mean over polarisations. That is summed over the 2 transitions within about 0.03 eV of the lowest. The first transition at that point whose mean Kane energy is 1 eV or more lies 0.92 eV higher.", "The polarisations' onsets lie close together: their spread, from where one reaches 1 per μm to where all do, is 0.01 eV.", "Up to 10 eV, the mean ε₂, smoothed by 0.1 eV, has 7 peaks, of which the lowest in energy and the most prominent are 1.1 at 2.7 eV, 8.1 at 3.5 eV, 4.7 at 4.3 eV and 5.0 at 5.5 eV.", "The mean index rises by 0.3852 from 656 to 486 nm, for an Abbe number of 2.9, which doesn't count, since the crystal absorbs at or near those wavelengths.", "Sunlight (AM1.5G) offers 6.0 mA/cm² above the band gap of 2.52 eV, of which a film 500 nm thick on a mirror, with no reflection at its front, absorbs 4.4. With only the radiative loss of a perfect absorber with that gap, a film's efficiency would be 8.9%.", "The remaining notes are on the crystal's structure and ground state.", "Its volume ends 8% smaller and its cell's a ends 7% shorter than in the measured structure from which it began. The calculation leaves out thermal and zero-point expansion.", "In our tests on crystals of molecules, so narrow a gap in r²SCAN+rVV10 was typically 25 to 40% narrower than HSE06's, which may itself be too narrow."]}, "run_times": {"this_property": ["HSE06 single point with band energies (66 atoms, 16 k-points, bands at 5 k-points): 72 s on 32 vCPUs (Intel Xeon).", "r²SCAN+rVV10 single point with independent-particle optics (66 atoms, 30 k-points, 279 bands, k·p interpolation between the k-points): 94 s on 16 vCPUs (Intel Xeon).", "r²SCAN+rVV10 single point with independent-particle optics (66 atoms, 30 k-points, 1 k-point for the optics, 84 empty bands): 67 s on 16 vCPUs (Intel Xeon).", "Together these used 81 vCPU-minutes."]}}